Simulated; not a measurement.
{"formula": "CaY2Ge2", "space_group": "P4/mbm", "property": "electric field gradients and quadrupole couplings", "method": {"name": "r²SCAN", "program": "dft", "known_error": "In our tests on 74 crystals, 83 quadrupole couplings of various elements lay typically 10% from the measured ones, and within 25% four times in five, though small ones can be far off."}, "notes": ["The gradients are for atoms at rest. Vzz is the tensor's principal value of largest size. A coupling is the size of eQVzz/h, for the isotope's tabulated quadrupole moment Q (Stone, IAEA, INDC(NDS)-0833, 2021)."], "caution": "Some of these results are doubtful; see the notes after them.", "structure": {"cell": {"a": 7.576, "c": 4.309}, "sites": [["Ca", "2a", 0, 0, 0], ["Y", "4h", 0.1765, 0.6765, 0.5], ["Ge", "4g", 0.3814, 0.8814, 0]], "relaxed_in": "r²SCAN", "starting_structure": "a guess, made by putting other elements into another crystal's structure, and relaxing or resizing it with learned potentials"}, "values": {"sites": {"Ca": {"Vzz_1e21_V_per_m2": 0.36, "asymmetry": 0.0, "Vzz_axis": "along c", "isotope": "43Ca", "quadrupole_coupling_size_MHz": 0.351, "highest_NQR_line_MHz": 0.075}, "Y": {"Vzz_1e21_V_per_m2": 2.6, "asymmetry": 0.63}, "Ge": {"Vzz_1e21_V_per_m2": 11.1, "asymmetry": 0.12, "isotope": "73Ge", "quadrupole_coupling_size_MHz": 52.6, "highest_NQR_line_MHz": 8.75}}}, "ground_state": {"method": "r²SCAN", "program": "dft", "energy_above_hull_meV_per_atom": 88, "magnetic_order": "none"}, "notes_on_the_results": {"notes": ["At Y and Ge, a coarser mesh of k-points may change the gradient by up to a quarter, or by 0.04 × 10²¹ V/m² where it is small."]}, "run_times": {"this_property": ["r²SCAN single point with electric field gradients (10 atoms, 1,620 k-points): 17 s on 16 vCPUs (AMD EPYC).", "r²SCAN single point with electric field gradients (10 atoms, 720 k-points): 25 s on 4 vCPUs (AMD EPYC).", "Together these used 6.2 vCPU-minutes."]}}